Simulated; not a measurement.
{"title": "Self-diffusion of Sc in ScAl, by Sc vacancies", "series": ["Guests in ScAl, on the Sc site"], "method": "Plane-wave PAW DFT in our DFT code, in a neutral periodic cell of the ideal crystal, of fixed size, at 0 K, with no zero-point energy or spin–orbit coupling. The learned potential PET-OMat-S 1.0 proposed starting structures, and gives none of the values. r²SCAN relaxed them with quicker settings: a 2×2×2 k-mesh, a smearing of 0.2 eV, coarser grids, larger cores for a host's late metals, and plane waves that fade out around 390 eV. r²SCAN's energies are single points at those structures, on a 5×5×5 mesh (interpolated from a coarser one) with that cutoff at 390 eV and a search for lower electronic and magnetic states, and are extrapolated from a smearing of 0.1 eV to none. PBEsol, RPBE and optB86b-vdW gave single points on the coarse mesh, with spin only where r²SCAN has moments and with those structures stretched to each one's own lattice, and take r²SCAN's correction for the mesh.", "search": "The potential found 9 forms and tried 53 paths between them. r²SCAN then made 10 relaxations, screened the saddles that could matter by single points, and made 2 climbing-image elastic bands, from bent starts. No saddle's vibrations were calculated. The search allows one vacancy, within 6.1 Å of the guest, and at most one host atom on a wrong site, so it leaves out clusters of vacancies. This is diffusion through the perfect lattice, while in a real film grain boundaries are often much faster.", "definitions": "The guest is one marked atom of the host's. The migration barrier is the highest saddle of the lowest path found on which the guest can travel without end, over the defect's lowest form. The activation energy also has the cost of making the vacancy. A removed host atom goes to a reservoir at either of two limits. Each is where the host meets that pure element (hexagonal close-packed Sc; face-centred cubic Al) or, if that comes first, where the other element's vacancies cost nothing. Each method has its own limits, which are named as in r²SCAN. These are outer bounds, which ignore antisites, the host's other compounds and any that the guest would form. A relaxation volume is by how much the defect would swell a free crystal, and directions are on the conventional cell's three axes.", "known_errors": "Against measurements, the main method's activation energies with equilibrium vacancies, taken at a pure element's chemical potential or midway between the two and not at these records' narrower limits, were 51% off on average (2.25 eV, and at worst 101% too high, for Mo in MoSi₂) for 10 cases in TiC, ZrC, NbC, NiAl, MoSi₂, TiSi₂, CoSi₂ and TiN, and 9 were too high. That misses our mark for the values. The other functionals erred alike. The cell's size and the search's limits explain a part. The rest, which wasn't tested, is probably that real samples are off stoichiometry, and diffuse by clusters of defects or along boundaries. So diffusion in a real film may be many decades faster. The barrier wasn't checked apart from the other terms. In tests, a final mesh 1.6 times as dense moved 9 barriers by 0.01 eV on average (0.4% of their size, and 0.03 eV at most), and 21 vacancies' formation energies by 0.03 eV on average (1.4% of their size, and 0.13 eV at most). Cells of twice the size moved 14 barriers by 0.09 eV on average (3.0% of their size, and 0.39 eV at most), and 12 vacancies' formation energies by 0.07 eV on average (2.3% of their size, and 0.29 eV at most). VASP in our DFT code's place moved 7 barriers by 0.01 eV on average (0.3% of their size, and 0.02 eV at most), and 4 vacancies' formation energies by 0.01 eV on average (0.3% of their size, and 0.02 eV at most). The search can miss a lower path or form. Of 53 routes that a test searched again, twice as hard and with other potentials, 4 ended with a saddle or a resting form over 0.1 eV lower, and 2 with one that much higher, by up to 23% of the barrier. ", "doubts": ["Some of these results are doubtful; see the notes after them."], "host": {"name": "ScAl", "structure": "CsCl type", "space_group": "Pm-3m (221)", "r²SCAN lattice constants, Å": [3.371, 3.371, 3.371], "r²SCAN bulk modulus, GPa": 81, "supercell": "108 sites, at least 14.3 Å from their images", "formation energy, eV per atom": {"r²SCAN": -0.49, "PBEsol": -0.47, "RPBE": -0.43, "optB86b-vdW": -0.48}, "r²SCAN mean Bader charges, e": {"Sc": 1.28, "Al": -1.28}, "r²SCAN chemical potentials, in eV from the pure elements'": {"Sc-rich": {"Sc": 0.0, "Al": -0.98}, "Al-rich": {"Sc": -0.98, "Al": 0.0}}}, "values": {"migration barrier, eV": {"r²SCAN": 1.52, "PBEsol": 1.56, "RPBE": 1.3, "optB86b-vdW": 1.45}, "vacancy's formation energy, eV": {"against pure Sc": {"r²SCAN": 1.25, "PBEsol": 1.28, "RPBE": 1.04, "optB86b-vdW": 1.15}, "Sc-rich": {"r²SCAN": 1.25, "PBEsol": 1.28, "RPBE": 1.04, "optB86b-vdW": 1.15}, "Al-rich": {"r²SCAN": 0.26, "PBEsol": 0.35, "RPBE": 0.17, "optB86b-vdW": 0.2}}, "activation energy with equilibrium vacancies, eV": {"Sc-rich": {"r²SCAN": 2.77, "PBEsol": 2.84, "RPBE": 2.33, "optB86b-vdW": 2.6}, "Al-rich": {"r²SCAN": 1.78, "PBEsol": 1.91, "RPBE": 1.47, "optB86b-vdW": 1.65}}, "directions": "That barrier is for travel in all three dimensions.", "agreement": "r²SCAN, PBEsol, RPBE and optB86b-vdW put the migration barrier from 1.30 to 1.56 eV, a spread of 17% of r²SCAN's value."}, "rates": {"about": "Each is log₁₀ of a rate in s⁻¹, as ν exp(−E/kT) with that functional's energy. ν is 3.5 THz, the frequency in a sine-shaped well of the limiting hop's r²SCAN height, length and mass. That leaves out the entropy and the number of equivalent hops, which can add two or more decades, and an error of 0.1 eV is 0.75 decades at 400 °C.", "one vacancy's passages over the highest saddle": {"100 °C": {"r²SCAN": -8.0, "PBEsol": -8.5, "RPBE": -5.0, "optB86b-vdW": -7.1}, "400 °C": {"r²SCAN": 1.1, "PBEsol": 0.9, "RPBE": 2.8, "optB86b-vdW": 1.7}, "800 °C": {"r²SCAN": 5.4, "PBEsol": 5.2, "RPBE": 6.5, "optB86b-vdW": 5.7}}}, "the lowest form, in r²SCAN": {"form": "The guest is on a site of Sc, 0.1 Å from its centre. Empty site: Sc (4.7 Å from the guest).", "guest's nearest atoms' distances, Å": {"Al": [2.95, 2.95, 2.95, 2.95, 2.97, 2.98, 2.99, 2.99], "Sc": [3.31, 3.31, 3.32, 3.32, 3.43, 3.43]}, "guest's Bader charge, e": 1.3, "guest's Bader volume, Å³": 12.8, "guest's moment, μB": 0.0, "relaxation volume, Å³": -10.7, "atoms around the guest (x y z from it, Å)": "Al 1.61 1.69 -1.80; Al -1.80 1.69 1.61; Al 1.61 -1.69 -1.80; Al -1.80 -1.69 1.61; Al 1.83 1.47 1.83; Al 1.83 -1.47 1.83; Al -1.76 1.66 -1.76; Al -1.76 -1.66 -1.75; Sc -0.19 0.00 3.30; Sc 3.30 0.00 -0.19; Sc -0.02 3.32 -0.02; Sc -0.02 -3.32 -0.02; Sc -3.43 0.00 -0.08; Sc -0.08 0.00 -3.43"}, "the highest saddle, in r²SCAN": {"on a hop in which": "an atom of Sc moves 3.62 Å", "that atom's nearest atoms' distances, Å": {"Al": [2.71, 2.71, 2.71, 2.71]}, "guest's nearest atoms' distances, Å": {"Al": [2.86, 2.86, 2.92, 2.92, 2.93, 2.93, 2.97, 2.97], "Sc": [3.2, 3.25, 3.36, 3.42, 3.42]}, "guest's Bader charge, e": 1.29, "guest's Bader volume, Å³": 12.6, "guest's moment, μB": 0.0, "relaxation volume, Å³": -1.2, "atoms around the guest (x y z from it, Å)": "Al 1.43 1.44 2.01; Al 1.43 -1.44 2.01; Al -1.60 -1.85 -1.59; Al -1.60 1.85 -1.60; Al -1.60 -1.92 1.53; Al -1.60 1.91 1.53; Al 1.89 1.57 -1.67; Al 1.89 -1.57 -1.67; Sc -3.20 0.00 0.00; Sc 0.03 0.00 -3.25; Sc 3.35 0.00 0.28; Sc 0.27 3.41 0.04; Sc 0.27 -3.41 0.03"}, "path": {"about": "Energies here are r²SCAN's with the quicker settings, over form A, which is the lowest with the final ones. These hops can be repeated without end, and each round advances the guest by 2.38 Å along [1 0 -1] on average.", "forms": {"A": {"energy, eV": 0.0, "form": "The guest is on a site of Sc, 0.1 Å from its centre. Empty site: Sc (4.7 Å from the guest)."}, "B": {"energy, eV": 0.0, "form": "The guest is on a site of Sc, 0.12 Å from its centre. Empty site: Sc (3.5 Å from the guest)."}}, "hops": [{"from": "A", "to": "B", "in which": "an atom of Sc moves 3.62 Å", "top, eV": 1.48}, {"from": "B", "to": "B", "in which": "the guest moves 3.61 Å", "top, eV": 1.45}, {"from": "B", "to": "A", "in which": "an atom of Sc moves 3.62 Å", "top, eV": 1.48}]}, "notes_on_the_results": {"doubts": ["With the highest saddle the whole cell distorts (its far half by 0.17 Å), so that energy may depend much on the cell's size.", "A host atom's hop limits the path, and atoms can take wrong sites well under its top. Cycles with two host atoms on wrong sites weren't tried, so the barrier is an upper bound."]}, "run_times": ["r²SCAN relaxation of the perfect supercell, in our DFT code (108 atoms): 83 s on 16 vCPUs (AMD EPYC).", "r²SCAN single points at the full cutoff, on the fine mesh with a search for lower electronic states, and on the coarse mesh, in our DFT code, 5 runs (107 to 108 atoms): 26 to 38 s each on one H100.", "single points in PBEsol, RPBE, optB86b-vdW, in our DFT code, 3 runs (107 to 108 atoms): 11 to 21 s each on one H100.", "relaxations of a reference crystal or molecule in each functional, in our DFT code, 6 runs (1 to 2 atoms): 5 to 22 s each on 8 vCPUs (AMD EPYC, Intel Xeon).", "a search for forms and paths with the learned potential PET-OMat-S 1.0, which only proposes structures (107 atoms): 416 s on 8 vCPUs (AMD EPYC).", "a stretch of the search for the lowest path, which is many r²SCAN relaxations and elastic bands, in our DFT code (107 atoms): 78 s on one H100.", "a search for single sites' forms with the learned potential PET-OMat-S 1.0, which only proposes structures (107 atoms): 115 s on 4 vCPUs (Intel Xeon).", "r²SCAN relaxations of one site, in our DFT code (107 atoms): 159 s on 8 vCPUs (AMD EPYC)."]}